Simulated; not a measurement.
{"formula": "SrSnTe2", "space_group": "P4/mmm", "property": "phonon spectrum", "method": {"name": "harmonic phonons by finite displacements in r²SCAN+rVV10", "program": "Our DFT code for the forces and phonopy 4.13 for the interpolation, with our own scripts for the force constants and sums", "known_error": "In our tests of r²SCAN, 11 of 136 crystals with a measured structure had an imaginary mode, and in 7 crystals whose lowest mode was at 20i to 73i cm⁻¹, VASP's lay within 9 cm⁻¹ of it."}, "notes": ["The force constants are from frozen waves at 8 distinct wavevectors, on a superlattice that is at least 13 Å across.", "The LO–TO splitting is from Born charges and ε∞ found by perturbation theory in our DFT code with r²SCAN.", "The optical frequencies at Γ are without the shift of the longitudinal modes.", "The zone's boundary is listed only where a wave doubles the cell.", "The dispersion's lines are in the reciprocal axes of the conventional cell, and run from Γ up to the wave that doubles the primitive cell. A point with * is interpolated, which is least sure for the lowest branches, and can make a real mode imaginary. At ζ = 0 the longitudinal modes have their shift for that direction.", "A negative frequency is an imaginary one.", "The values leave out spin–orbit coupling.", "The remaining notes are on the crystal's structure and ground state.", "The ground state's two gaps alone don't show whether spin–orbit coupling has inverted the bands.", "Without spin–orbit coupling, a narrow gap in r²SCAN+rVV10 of a compound of Sb, Te, Hg or Tl can be too wide as well as too narrow.", "With spin–orbit coupling a gap in r²SCAN+rVV10 is usually too narrow, unless the bands are inverted, so it needn't be nearer the real one than the gap without."], "caution": "Some of these results are doubtful; see the notes after them.", "values": {"has_imaginary_modes": true, "most_imaginary_frequency_cm-1": -66, "most_imaginary_at": "Γ", "highest_frequency_cm-1": 158, "optical_frequencies_at_gamma_cm-1": [-66, -62, -62, 38, 38, 57, 145, 145, 150], "highest_longitudinal_frequency_at_gamma_cm-1": 158, "frequencies_at_zone_boundary_cm-1": {"M": [-63, -48, -48, 37, 40, 47, 47, 63, 63, 149, 151, 151], "X": [-62, 44, 46, 54, 83, 91, 96, 104, 109, 121, 142, 149], "Z": [-60, -60, 30, 30, 32, 32, 77, 85, 123, 128, 144, 144], "A": [-45, -45, 55, 55, 60, 60, 75, 80, 114, 119, 151, 151], "R": [60, 75, 77, 83, 90, 91, 103, 106, 110, 121, 134, 148]}, "dispersion_cm-1": {"(ζ, 0, 0)": {"ζ = 0": [-66, -62, 0, 0, 0, 37, 38, 57, 90, 145, 150, 155], "ζ = 1/8*": [-65, -56, 13, 29, 34, 48, 52, 56, 91, 143, 150, 154], "ζ = 1/4*": [-64, -32, 26, 55, 56, 62, 67, 80, 95, 136, 149, 153], "ζ = 3/8*": [-62, 37, 40, 51, 77, 82, 85, 95, 108, 124, 148, 149], "ζ = 1/2": [-62, 44, 46, 54, 83, 91, 96, 104, 109, 121, 142, 149]}, "(ζ, ζ, 0)": {"ζ = 0": [-66, -62, 0, 0, 0, 37, 38, 57, 90, 145, 150, 155], "ζ = 1/8*": [-65, -54, 18, 20, 44, 56, 56, 70, 93, 146, 149, 149], "ζ = 1/4": [-63, -41, 31, 36, 51, 54, 75, 89, 112, 130, 149, 149], "ζ = 3/8*": [-63, -43, 37, 37, 44, 44, 61, 68, 89, 143, 149, 151], "ζ = 1/2": [-63, -48, -48, 37, 40, 47, 47, 63, 63, 149, 151, 151]}, "(0, 0, ζ)": {"ζ = 0": [-62, -62, 0, 0, 0, 38, 38, 55, 89, 145, 145, 158], "ζ = 1/8*": [-62, -62, 9, 9, 28, 38, 38, 64, 90, 145, 145, 156], "ζ = 1/4*": [-61, -61, 18, 18, 37, 37, 52, 83, 90, 144, 144, 150], "ζ = 3/8*": [-60, -60, 25, 25, 34, 34, 69, 88, 106, 141, 144, 144], "ζ = 1/2": [-60, -60, 30, 30, 32, 32, 77, 85, 123, 128, 144, 144]}}, "density_of_states": {"bin_width_cm-1": 10, "percent_of_modes": [0, 1, 2, 3, 7, 9, 10, 10, 9, 6, 4, 3, 3, 5, 13, 3], "percent_imaginary": 9.9}, "mean_frequency_cm-1": null, "zero_point_energy_meV_per_atom": null, "vibrational_entropy_J_per_K_mol_atoms": null, "isochoric_heat_capacity_J_per_K_mol_atoms": null}, "structure": {"cell": {"a": 4.605, "c": 6.525}, "sites": [["Sr", "1a", 0, 0, 0], ["Sn", "1d", 0.5, 0.5, 0.5], ["Te", "1b", 0, 0, 0.5], ["Te", "1c", 0.5, 0.5, 0]], "relaxed_in": "r²SCAN+rVV10", "starting_structure": "a calculated one from the Open Quantum Materials Database"}, "ground_state": {"method": "r²SCAN+rVV10", "program": "our DFT code", "energy_above_hull_meV_per_atom": 32, "magnetic_order": "none"}, "notes_on_the_results": {"notes": ["There are imaginary modes at 7 of the 8 wavevectors that were calculated. The lowest calculated mode is 66i cm⁻¹ at Γ. It has 59% of its kinetic energy on Sn and 40% on Te, and moves the atoms mostly along c. Sn moves furthest. So the crystal would distort at 0 K, unless zero-point motion prevents it. Heat can make such a structure stable, which harmonic phonons can't show.", "The sums over the modes don't count as values, since they need every mode to be real. With every imaginary mode, which is 9.9% of all, taken as a real one of the same size, the sums over the zone give a mean frequency of 84 cm⁻¹, a zero-point energy of 15.7 meV per atom, and at 298 K an entropy of 50.7 and a heat capacity of 24.5 J/(K·mol of atoms)."]}, "run_times": {"this_property": ["Our DFT code, r²SCAN+rVV10 single point (4 atoms, 512 k-points): 13 s on 4 vCPUs (AMD EPYC).", "Our DFT code, r²SCAN+rVV10 single point, 22 runs: from 12 s (4 atoms, 512 k-points) to 40 s (16 atoms, 128 k-points) on 16 vCPUs (AMD EPYC), summing to 7.4 min.", "Our DFT code, r²SCAN DFPT permittivity and Born charges with their ground state (4 atoms, 256 k-points, 1,372-point k-mesh for the density and further k-points of its own for the field's response): 9.3 min on 4 vCPUs (AMD EPYC).", "phonopy, phonon spectrum and thermal properties from given force constants (4 atoms): 2 s on 4 vCPUs (AMD EPYC).", "phonopy, phonon density of states from given force constants (4 atoms): 2 s on 4 vCPUs (AMD EPYC).", "phonopy, phonon dispersion from given force constants (4 atoms): 2 s on 4 vCPUs (AMD EPYC).", "Together these used 2.6 vCPU-hours."]}}